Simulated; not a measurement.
{"formula": "Ca5Ga2As", "space_group": "I4/mcm", "property": "Bader charges", "method": {"name": "r²SCAN, with Bader's analysis of the density", "program": "our DFT code", "known_error": "In our tests on over 100 crystals, our DFT code's and VASP's mean charges of an element differed by 0.01 e in the median, and by about 0.3 e at most, in perchlorates, where our DFT code's match a calculation with all the electrons."}, "notes": ["Sites are numbered by element in the order of the structure's list, and are given only where an element's atoms differ by 0.05 e or more.", "A Bader charge is not an oxidation state: in a salt it's usually smaller, and in an alloy it also counts how the atoms share the space.", "Our own script averages the atoms' charges, and gives any maximum of the density on a bond between two like atoms of a non-metal or metalloid to those atoms."], "caution": "Some of these results are doubtful; see the notes after them.", "structure": {"cell": {"a": 7.851, "c": 14.326}, "sites": [["Ca", "4c", 0, 0, 0], ["Ca", "16l", 0.174, 0.674, 0.1443], ["Ga", "8h", 0.3863, 0.8863, 0], ["As", "4a", 0, 0, 0.25]], "relaxed_in": "r²SCAN", "starting_structure": "a calculated one from the Alexandria database"}, "values": {"mean_charges_e": null}, "ground_state": {"method": "r²SCAN", "program": "our DFT code", "energy_above_hull_meV_per_atom": 60, "magnetic_order": "ferromagnetic", "kind_of_order_is_decided_in_this_method": false}, "notes_on_the_results": {"notes": ["A run for this analysis departs from the ground state's: a moment differs by 0.68 μB. So one of the two isn't converged, or they are in different states. For that reason its figures, which follow, don't count as the crystal's values.", "Bader charges, in e, as each element's mean: Ca +1.28, Ga −2.05 and As −2.31.", "Where an element's atoms differ, their charges by site are: Ga −2.12 to −1.98.", "The atoms' regions have mean volumes, in Å³, of: Ca 17.0, Ga 42.8 and As 50.4.", "The remaining notes are on the crystal's structure and ground state.", "The magnetic order is undecided, since the lowest states are too close to rank with confidence. DFT often gives a metal weak moments that the real one lacks, so this one's may not be real.", "In its magnetic order, a distortion shifts atoms by up to 0.01 Å, which is averaged out in the structure that is given."]}, "run_times": {"this_property": ["Our DFT code, r²SCAN single point with Bader charges (16 atoms, 200 k-points, spin-polarised): 1.7 min on 16 vCPUs (AMD EPYC)."]}}